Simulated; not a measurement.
{"formula": "Ti4CrIr3", "space_group": "P4/mmm", "property": "magnetocrystalline anisotropy and orbital moments", "method": {"name": "r²SCAN with spin–orbit coupling, in the projected form, by second variation, summed by tetrahedra", "program": "dft", "known_error": "On 20 ferromagnetic metals in our tests, given their measured structures and orders, it had the measured easy direction for 16 and the anisotropy constant within a factor of two for 10, but another order can reverse its sign. r²SCAN has no unique form for spins that can tilt. On 60 random magnets with small cells, in the DFT code but with smearing, older PAW data and coarser k-meshes, the spin–orbit part in its multicollinear form, which we trust less, differed from the projected form's by a median of 21%, and had the other sign for 6. In the projected form, second variation came within 10% of self-consistent runs for 56 of the 58 of those that had both."}, "notes": ["With so heavy an element, second variation can be a third off a self-consistent result.", "The anisotropy is for 0 K, and includes the dipolar energy. We haven't tested the orbital moments against measurements.", "An element's sites are numbered as they come in the structure.", "The remaining notes are on the crystal's structure and ground state.", "r²SCAN puts the magnetic metals Cr, Fe and Co too low in energy beside many of their compounds, so one that has been made can seem unstable, most of all where that element is among its competing phases.", "r²SCAN can give a metal moments that are too large, or that the real one lacks, and can choose the wrong order."], "caution": "The crystal's structure or ground state is in some doubt; see the notes after the results.", "values": {"anisotropy_constant_MJ_per_m3": 0.082, "anisotropy_energy_meV_per_magnetic_atom": 0.06, "easy_axis": "c", "direction_is_clear_of_the_k_point_error": true, "orbital_moments_μB": {"spins along c": {"Ti1": 0.001, "Cr": 0.003, "Ir1": 0.004}, "spins along a": {"Ti1": -0.005, "Cr": 0.006, "Ir1": 0.002}}}, "structure": {"cell": {"a": 3.094, "c": 12.198}, "sites": [["Ti", "2g", 0, 0, 0.1168], ["Ti", "2g", 0, 0, 0.3728], ["Cr", "1c", 0.5, 0.5, 0], ["Ir", "1d", 0.5, 0.5, 0.5], ["Ir", "2h", 0.5, 0.5, 0.2507]], "relaxed_in": "r²SCAN", "starting_structure": "a calculated one from the Alexandria database"}, "ground_state": {"method": "r²SCAN", "program": "dft", "energy_above_hull_meV_per_atom": 76, "magnetic_order": "ferrimagnetic", "kind_of_order_is_decided_in_this_method": false}, "notes_on_the_results": {"notes": ["Spin–orbit coupling is added to the collinear state by second variation. In r²SCAN the spin moments within atomic spheres are Ti1 −0.26, Cr 1.02 μB.", "The easy axis is c. Spins at right angles to it, along a, cost 0.060 meV per magnetic atom more, so K = 0.082 MJ/m³, to within about 0.041 from the k-points and how they are summed.", "In meV per magnetic atom, the energy along a less that along c is made of +0.0284 from spin–orbit coupling in second variation with smearing, +0.0368 from removing the smearing and −0.0052 from the dipolar fields between the atoms (without a sample's shape). Half the change in each element's spin–orbit energy is Ti −0.0108, Cr −0.0256, Ir +0.0462. That splits what two elements cause together equally between them, and would add up to the first part if second order were exact. Here the shares add up to +0.0098, which is far from it, so they are at best a rough guide to which element causes the anisotropy.", "Orbital moments are means over a site's atoms, projected on orthogonalised (Löwdin) atomic orbitals, in second variation, and positive where parallel to the atom's spin.", "The dipolar part is summed over the spin density of the run without spin–orbit coupling. It leaves out each atom's field on itself, taking an atom to be all the points that lie nearest to it.", "In its projected form, r²SCAN sees the spin density only along the direction that is being tested, so a tilt of the spins away from that direction has no exchange field.", "By the DFT code's own check, second variation's spin–orbit part may be off even in sign, through terms of higher order in the coupling or too coarse a k-mesh.", "The finest k-mesh has 3,456 points. The directions' energies are summed on it by tetrahedra, which have no smearing but converge more slowly with the k-mesh. The density, the spin and orbital moments and the elements' shares have a Gaussian smearing of 0.1 eV. The PAW data and the cutoff, of 627 eV, are the defaults of the DFT code.", "The remaining notes are on the crystal's structure and ground state.", "The magnetic order is undecided, since the lowest states are too close to rank with confidence."]}, "run_times": {"this_property": ["r²SCAN single point (8 atoms, 432 k-points, spin-polarised): 83 s on 4 vCPUs (Intel Xeon).", "NumPy and SciPy, dipolar sum over the spin density: 10 s on 4 vCPUs (Intel Xeon).", "r²SCAN single point with force-theorem magnetic anisotropy, continued from the converged state (8 atoms, 432 k-points, 3,456-point k-mesh for the non-self-consistent bands, spin-polarised): 10 min on 4 vCPUs (Intel Xeon).", "Together these used 46 vCPU-minutes."]}}